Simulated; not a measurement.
{"formula": "Bi4Ge3O12", "space_group": "I-43d", "property": "phonon spectrum", "method": {"name": "harmonic phonons by finite displacements in r²SCAN", "program": "The DFT code for the forces and phonopy 4.13 for the interpolation, with our own scripts for the force constants and sums", "known_error": "In our tests of r²SCAN on insulators without moments, the highest optical frequency at Γ, without any longitudinal shift, was typically 1.3% from the measured one (91 crystals) and the entropy at 298 K 1.2% (62), with nine in ten within about 6 and 4%, but one soft polar mode was 30% too low."}, "notes": ["The force constants are from frozen waves at 3 distinct wavevectors, on a superlattice that is at least 18 Å across.", "The LO–TO splitting is from Born charges and ε∞ found by perturbation theory with r²SCAN.", "The sums over the modes are given whether or not the crystal survives to each temperature, and leave out anharmonicity and thermal expansion.", "An instability between the calculated wavevectors could be missed, as could a weak one to a uniform strain.", "The Debye temperature is that of a Debye spectrum with the same mean frequency, and can lie far from the usual one, which rests on the sound waves.", "The dispersion's lines are in the reciprocal axes of the conventional cell, and run from Γ up to the wave that doubles the primitive cell. A point with * is interpolated, which is least sure for the lowest branches, and can make a real mode imaginary. At ζ = 0 the longitudinal modes have their shift for that direction. Only the lowest and the highest modes are listed, and … stands for the rest.", "The vibrations are calculated without spin–orbit coupling, which can shift them with such heavy atoms.", "The remaining notes are on the crystal's structure and ground state.", "With spin–orbit coupling a gap in r²SCAN is usually too narrow, so it needn't be nearer the real one than the gap without."], "caution": "The crystal's structure or ground state is in some doubt; see the notes after the results.", "values": {"has_imaginary_modes": false, "highest_frequency_cm-1": 816, "optical_frequencies_at_gamma_cm-1": [50, 50, 50, 64, 64, 64, 71, 78, 78, 78, 90, 91, 91, 95, 95, 95, 98, 98, 98, 120, 120, 120, 125, 125, 127, 127, 127, 142, 142, 147, 147, 147, 148, 148, 148, 163, 163, 163, 181, 181, 181, 200, 214, 214, 214, 233, 238, 238, 238, 243, 243, 254, 254, 254, 264, 264, 264, 265, 265, 281, 281, 281, 294, 357, 359, 359, 359, 364, 364, 364, 378, 390, 390, 390, 391, 391, 391, 398, 398, 403, 403, 443, 443, 443, 450, 450, 450, 695, 695, 695, 716, 716, 727, 727, 727, 727, 727, 727, 769, 769, 769, 779, 779, 779, 796, 804, 805, 805, 805, 814, 814], "frequencies_at_zone_boundary_cm-1": {"N": [44, 44, 50, 50, 53, 53, 58, 58, 62, 62, 67, 67, 76, 76, 86, 86, 93, 93, 99, 99, 104, 104, 115, 115, 118, 118, 131, 131, 134, 134, 141, 141, 143, 143, 154, 154, 159, 159, 170, 170, 181, 181, 198, 198, 215, 215, 220, 220, 226, 226, 231, 231, 241, 241, 243, 243, 254, 254, 261, 261, 269, 269, 280, 280, 285, 285, 354, 354, 364, 364, 369, 369, 373, 373, 389, 389, 395, 395, 404, 404, 411, 411, 414, 414, 442, 442, 445, 445, 448, 448, 701, 701, 704, 704, 718, 718, 725, 725, 737, 737, 759, 759, 771, 771, 787, 787, 795, 795, 807, 807, 811, 811, 814, 814], "H": [48, 48, 48, 48, 57, 57, 57, 57, 57, 57, 68, 68, 87, 87, 87, 87, 87, 87, 113, 113, 113, 113, 113, 113, 120, 120, 120, 120, 132, 132, 132, 132, 132, 132, 160, 160, 174, 174, 174, 174, 174, 174, 191, 191, 191, 191, 227, 227, 227, 227, 227, 227, 239, 239, 239, 239, 239, 239, 270, 270, 290, 290, 290, 290, 290, 290, 373, 373, 373, 373, 373, 373, 374, 374, 374, 374, 388, 388, 388, 388, 388, 388, 436, 436, 436, 436, 436, 436, 455, 455, 713, 713, 713, 713, 713, 713, 723, 723, 723, 723, 744, 744, 784, 784, 784, 784, 784, 784, 815, 815, 815, 815, 815, 815]}, "dispersion_cm-1": {"(ζ, 0, 0)": {"ζ = 0": [0, 0, 0, 50, 50, 50, 64, 64, 66, 71, 78, 78, 78, 90, 91, 91, 95, 95, 95, 98, 98, 98, 120, 120, 120, 125, 125, 127, 127, 127, "…", 796, 804, 805, 805, 805, 812, 814, 814], "ζ = 1/2*": [33, 33, 52, 53, 53, 55, 58, 58, 60, 63, 68, 68, 73, 84, 86, 91, 91, 96, 101, 101, 101, "…", 809, 809, 809, 811, 815, 816], "ζ = 1": [48, 48, 48, 48, 57, 57, 57, 57, 57, 57, 68, 68, 87, 87, 87, 87, 87, 87, 113, 113, 113, 113, 113, 113, 120, 120, 120, 120, 132, 132, 132, 132, 132, 132, 160, 160, 174, 174, 174, 174, 174, 174, 191, 191, 191, 191, 227, 227, 227, 227, 227, 227, 239, 239, 239, 239, 239, 239, 270, 270, 290, 290, 290, 290, 290, 290, 373, 373, 373, 373, 373, 373, "…", 713, 713, 713, 713, 713, 713, 723, 723, 723, 723, 744, 744, 784, 784, 784, 784, 784, 784, 815, 815, 815, 815, 815, 815]}, "(ζ, ζ, 0)": {"ζ = 0": [0, 0, 0, 50, 50, 50, 64, 64, 66, 71, 78, 78, 78, 90, 91, 91, 95, 95, 95, 98, 98, 98, 120, 120, 120, 125, 125, 127, 127, 127, "…", 796, 804, 805, 805, 805, 812, 814, 814], "ζ = 1/4*": [27, 27, 40, 51, 52, 55, 60, 61, 63, 67, 70, 74, 75, 82, 89, "…", 807, 808, 811, 814, 815], "ζ = 1/2": [44, 44, 50, 50, 53, 53, 58, 58, 62, 62, 67, 67, 76, 76, 86, 86, 93, 93, 99, 99, 104, 104, 115, 115, 118, 118, 131, 131, 134, 134, "…", 787, 787, 795, 795, 807, 807, 811, 811, 814, 814]}, "(ζ, ζ, ζ)": {"ζ = 0": [0, 0, 0, 50, 50, 50, 64, 64, 66, 71, 78, 78, 78, 90, 91, 91, 95, 95, 95, 98, 98, 98, 120, 120, 120, 125, 125, 127, 127, 127, "…", 796, 804, 805, 805, 805, 812, 814, 814], "ζ = 1/2*": [35, 35, 54, 54, 54, 54, 56, 56, 70, 70, 70, 70, 80, 80, 80, 80, 85, 85, 99, 99, 111, 111, 111, 111, 112, 112, 132, 132, 132, 132, 140, 140, 153, 153, 154, 154, 154, 154, 173, 173, 173, 173, 208, 208, "…", 738, 738, 765, 765, 765, 765, 793, 793, 793, 793, 804, 804, 811, 811, 811, 811], "ζ = 1": [48, 48, 48, 48, 57, 57, 57, 57, 57, 57, 68, 68, 87, 87, 87, 87, 87, 87, 113, 113, 113, 113, 113, 113, 120, 120, 120, 120, 132, 132, 132, 132, 132, 132, 160, 160, 174, 174, 174, 174, 174, 174, 191, 191, 191, 191, 227, 227, 227, 227, 227, 227, 239, 239, 239, 239, 239, 239, 270, 270, 290, 290, 290, 290, 290, 290, 373, 373, 373, 373, 373, 373, "…", 713, 713, 713, 713, 713, 713, 723, 723, 723, 723, 744, 744, 784, 784, 784, 784, 784, 784, 815, 815, 815, 815, 815, 815]}}, "density_of_states": {"bin_width_cm-1": 50, "percent_of_modes": [2, 15, 13, 8, 11, 8, 0, 12, 9, 1, 0, 0, 0, 1, 8, 7, 5]}, "mean_frequency_cm-1": 335, "mean_frequency_by_element_cm-1": {"Bi": 108, "Ge": 299, "O": 420}, "debye_temperature_of_the_mean_frequency_K": 643, "widest_gap_cm-1": 240, "branch_groups": [{"branches": 66, "range_cm-1": [0, 294], "kinetic_energy_percent": {"O": 46, "Bi": 35, "Ge": 18}}, {"branches": 24, "range_cm-1": [350, 455], "kinetic_energy_percent": {"O": 84, "Ge": 14}}, {"branches": 10, "range_cm-1": [695, 738], "kinetic_energy_percent": {"O": 86, "Ge": 14}}, {"branches": 14, "range_cm-1": [744, 816], "kinetic_energy_percent": {"O": 92}}], "zero_point_energy_meV_per_atom": 62.3, "vibrational_free_energy_meV_per_atom": {"50 K": 62, "100 K": 59, "200 K": 46, "298 K": 25, "600 K": -77, "1000 K": -266}, "vibrational_entropy_J_per_K_mol_atoms": {"50 K": 2.8, "100 K": 7.9, "200 K": 17.1, "298 K": 24.2, "600 K": 39.2, "1000 K": 51.4}, "isochoric_heat_capacity_J_per_K_mol_atoms": {"50 K": 4.9, "100 K": 10.1, "200 K": 16.2, "298 K": 19.4, "600 K": 23.1, "1000 K": 24.2}, "isochoric_specific_heat_at_298_K_J_per_g_K": 0.296, "mean_on_site_force_constant_N_per_m": {"Bi": 216, "Ge": 565, "O": 223}, "rms_displacement_along_one_axis_at_298_K_Å": {"Bi": 0.084, "Ge": 0.075, "O": 0.113}, "rms_displacement_along_one_axis_at_0_K_Å": {"Bi": 0.032, "Ge": 0.036, "O": 0.063}}, "measured": ["The measured highest Raman-active phonon that isn't an LO mode is 816 cm⁻¹, at room temperature, by Raman scattering, on a single crystal (Pylypets et al., arXiv:2410.20983, 2024).", "A measured frequency includes anharmonicity, which a harmonic one leaves out, and a mode that the measurement doesn't see can lie higher.", "Measured: heat capacity 374 J/(mol K), or 19.7 J/(K·mol of atoms) (eulytine, single crystal, 300 K).", "Measured: heat capacity 19.7 J/(K·mol of atoms) (eulytine, single crystal, 300 K).", "Measured: heat capacity 374 J/(mol K) (eulytine, single crystal, 300 K).", "Measured: highest zone-centre phonon 816 cm⁻¹ (cubic eulytite, single crystal, 300 K, polarized Raman)."], "structure": {"cell": {"a": 10.543}, "sites": [["Bi", "16c", 0.0865, 0.0865, 0.0865], ["Ge", "12a", 0.375, 0, 0.25], ["O", "48e", 0.0383, 0.1238, 0.6804]], "relaxed_in": "r²SCAN", "starting_structure": "a measured one from the Crystallography Open Database"}, "ground_state": {"method": "r²SCAN", "program": "dft", "energy_above_hull_meV_per_atom": 0, "magnetic_order": "none"}, "notes_on_the_results": {"notes": ["The optical frequencies at Γ are without the shift of the longitudinal modes, which takes none above the highest.", "The zone's boundary is listed only where a wave doubles the cell. The softest mode there has 80% of its kinetic energy on Bi and 11% on O.", "The remaining notes are on the crystal's structure and ground state.", "The ground state's band edges weren't searched for again with spin–orbit coupling, so its gap with that may be too wide.", "Without spin–orbit coupling, a wide gap in r²SCAN of an oxide of Bi is typically within about 10% of the measured edge of absorption."]}, "run_times": {"this_property": ["r²SCAN single point (38 atoms, 32 k-points): 22 s on 4 vCPUs (AMD EPYC).", "r²SCAN single point, 44 runs: from 21 s (38 atoms, 32 k-points) to 2.7 min (76 atoms, 16 k-points) on 16 vCPUs, summing to 58 min.", "r²SCAN DFPT permittivity and Born charges with their ground state (38 atoms, 3×3×3 k-mesh): 87 s on 16 vCPUs (AMD EPYC).", "phonopy, phonon spectrum and thermal properties from given force constants (38 atoms): 8 s on 4 vCPUs (Intel Xeon).", "phonopy, phonon density of states from given force constants (38 atoms): 2 s on 4 vCPUs (Intel Xeon).", "phonopy, phonon dispersion from given force constants (38 atoms): 2 s on 4 vCPUs (Intel Xeon).", "Together these used 16 vCPU-hours."]}}